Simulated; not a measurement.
{"formula": "Ta4Nb2C5", "space_group": "C2/m", "property": "Bader charges", "method": {"name": "r²SCAN, with Bader's analysis of the density", "program": "our DFT code", "known_error": "In our tests on over 100 crystals, our DFT code's and VASP's mean charges of an element differed by 0.01 e in the median, and by about 0.3 e at most, in perchlorates, where our DFT code's match a calculation with all the electrons."}, "notes": ["Sites are numbered by element in the order of the structure's list, and are given only where an element's atoms differ by 0.05 e or more.", "A Bader charge is not an oxidation state: in a salt it's usually smaller, and in an alloy it also counts how the atoms share the space.", "Our own script averages the atoms' charges, and gives any maximum of the density on a bond between two like atoms of a non-metal or metalloid to those atoms.", "Electrons between the atoms, as in an electride, count as an atom's unless the density has a maximum there.", "The values leave out spin–orbit coupling."], "values": {"mean_charges_e": {"Ta": 1.67, "Nb": 1.6, "C": -1.97}, "charges_of_unlike_sites_e": {"C1": -1.94, "C2": -1.95, "C3": -2.01}, "mean_basin_volumes_Å3": {"Ta": 12.7, "Nb": 12.3, "C": 11.5}}, "structure": {"cell": {"a": 5.46, "b": 9.441, "c": 5.452, "beta": 109.44}, "sites": [["Ta", "8j", 0.242, 0.1741, 0.247], ["Nb", "4i", 0.239, 0, 0.7603], ["C", "2a", 0, 0, 0], ["C", "4g", 0, 0.3306, 0], ["C", "4h", 0, 0.1668, 0.5]], "relaxed_in": "r²SCAN", "starting_structure": "a calculated one, made by putting other elements into a structure from the Materials Project or the Crystallography Open Database and relaxing it with the learned potential PET-OMat"}, "ground_state": {"method": "r²SCAN", "program": "our DFT code", "energy_above_hull_meV_per_atom": 5, "magnetic_order": "none"}, "run_times": {"this_property": ["Our DFT code, r²SCAN single point with Bader charges (11 atoms, 9×9×9 k-mesh): 13 s on 16 vCPUs (AMD EPYC)."]}}